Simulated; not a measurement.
{"formula": "HfOsP", "space_group": "P-62m", "property": "relaxed structure and formation energy", "method": {"name": "r²SCAN", "program": "dft", "known_error": "On compounds other than oxides and halides in our tests, it missed measured formation enthalpies by 0.06 eV per atom and volumes by 1.6% on average."}, "notes": ["A learned potential took the relaxation's first steps, and DFT finished it. No distortion of lower symmetry was looked for, except any that an order of spins or orbitals brings, so the crystal may be unstable against one.", "The values with spin–orbit coupling rest on a further run, with no atom moved. All the others leave it out.", "The hull is built from a list of measured and predicted phases of these elements, in the same method. Most of those were relaxed by a learned potential and then loosely by DFT, which in a few left the potential's cell as it was.", "In our tests the cohesive energies of 22 transition metals missed by 0.4 eV per atom on average, and a compound carries its elements' errors in proportion.", "The states at the Fermi level are averaged over about 0.1 eV.", "A label such as P1 counts that element's sites, in the structure's order.", "A real form can lie above another if it is made at high pressure or temperature. DFT can also misrank two forms, as r²SCAN puts rutile above anatase, and hcp Co above bcc."], "structure": {"cell": {"a": 6.384, "c": 3.833}, "sites": [["Hf", "3f", 0.4172, 0, 0], ["Os", "3g", 0.7519, 0, 0.5], ["P", "1a", 0, 0, 0], ["P", "2d", "1/3", "2/3", 0.5]], "relaxed_in": "r²SCAN", "before_relaxation": {"source": "a calculated one from the Materials Project", "space_group": "P-62m", "cell": {"a": 6.385, "c": 3.822}, "sites": [["Hf", "3f", 0.4167, 0, 0], ["Os", "3g", 0.7512, 0, 0.5], ["P", "1a", 0, 0, 0], ["P", "2d", "1/3", "2/3", 0.5]]}}, "values": {"formation_energy_eV_per_atom": -0.951, "energy_above_hull_meV_per_atom": 15, "cohesive_energy_eV_per_atom": 6.91, "band_gap_eV": 0.0, "states_at_fermi_level_per_eV_per_atom": 0.62, "unenhanced_sommerfeld_coefficient_mJ_per_K2_per_mol_of_atoms": 1.45, "density_g_per_cm3": 14.72, "volume_Å3_per_atom": 15.03, "magnetic_order": "none", "formation_energy_with_spin_orbit_eV_per_atom": -0.942, "band_gap_with_spin_orbit_eV": 0.0, "states_at_fermi_level_with_spin_orbit_per_eV_per_atom": 0.51, "dimensions_of_bonding": 3, "is_polar": false, "nearest_neighbours_Å": {"Os–P": 2.45, "Hf–P": 2.66}, "neighbours": {"Hf": "5 P (1 at 2.66 and 4 at 2.71 Å), 6 Os (2 at 2.87 and 4 at 3.01 Å) and 4 Hf at 3.32 Å", "Os": "4 P (2 at 2.45 and 2 at 2.49 Å), 2 Os at 2.74 Å and 6 Hf (2 at 2.87 and 4 at 3.01 Å) [OsP₄ tetrahedron, angles 98 to 115°]", "P1": "6 Os at 2.49 Å and 3 Hf at 2.66 Å [POs₆Hf₃ tricapped trigonal prism]", "P2": "3 Os at 2.45 Å and 6 Hf at 2.71 Å [POs₃Hf₆ tricapped trigonal prism]"}, "lowest_mixture_of_other_formulas": [{"formula": "HfP", "space_group": "P6_3/mmc", "share_of_atoms": 0.667, "formation_energy_eV_per_atom": -1.437, "structure_is_from": "the Materials Project"}, {"formula": "Os", "share_of_atoms": 0.333}], "energy_above_that_mixture_meV_per_atom": 7}, "measured": ["The measured superconducting critical temperature is 6.1 K, the upper end of a transition 1.1 K wide, by ac magnetic susceptibility, on a sintered polycrystal (Barz et al., Proceedings of the National Academy of Sciences of the United States of America, 1980)."], "notes_on_the_results": {"notes": ["The formation energy is relative to hcp Hf, hcp Os and black P (measured enthalpies start from red P or else from white P, which lies higher).", "The crystal lies 15 meV per atom above another structure of this formula, one built by analogy with a form of ZrOsP, in space group Pnma. That structure has a formation energy of −0.966 eV per atom and 15.1 Å³ per atom, and is listed with 12 atoms in its primitive cell. On its own mesh of k-points, that structure's gap is zero in r²SCAN.", "The relaxed crystal is itself among the listed phases, one from the Materials Project, and the Materials Project or the COD lists a sample in its space group.", "No lower state came from starting with parallel or opposed spins."]}, "run_times": {"relaxation_and_ground_state": ["r²SCAN single point, 9 runs: from 7 s (9 atoms, 324 k-points, light settings) to 85 s (9 atoms, 324 k-points, spin-polarised, light settings) on 4 vCPUs, summing to 6.2 min.", "r²SCAN single point, 3 runs (18 atoms, spin-polarised, light settings): from 57 s (162 k-points) to 1.9 min (180 k-points) on 16 vCPUs, summing to 4.1 min.", "r²SCAN relaxation (9 atoms, 360 k-points, 6 steps): 89 s on 4 vCPUs (AMD EPYC).", "r²SCAN single point with band energies (9 atoms, 360 k-points, bands at 168 k-points): 13 s on 16 vCPUs (AMD EPYC).", "r²SCAN single point with density of states (9 atoms, 200 k-points, 1,600-point k-mesh for the density of states): 30 s on 4 vCPUs (AMD EPYC).", "r²SCAN+SOC single point with density of states (9 atoms, 200 k-points, 1,600-point k-mesh for the density of states): 45 s on 16 vCPUs (AMD EPYC).", "Together these used 1.9 vCPU-hours."]}}